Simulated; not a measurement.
{"formula": "ScWMoO6", "space_group": "P-31c", "property": "altermagnetism and spin splitting", "method": {"name": "r²SCAN+U (U = 3 eV on W and 2.7 eV on Mo)", "program": "dft", "known_error": "Its classing of a given order agreed with a second analysis for all 137 antiferromagnets in our tests, and r²SCAN overstated the largest splitting by 40% in the one metal that we set against photoemission (Yang et al., arXiv:2405.12575)."}, "notes": ["These values belong to the calculated collinear order, which may well not be the real one, and another order would have others.", "In the calculated order, spins are opposed in all of the Mo–Mo pairs at 4.45 Å and in none at 5.22 Å. The real crystal's pattern can be another.", "The remaining notes are on the crystal's structure and ground state.", "The gap in r²SCAN+U may be too narrow, but a U on Mo or W can also open a gap in a crystal that is really a metal.", "r²SCAN+U can choose the wrong magnetic order, or give one to a crystal that really has none."], "caution": "Some of these results are doubtful; see the notes after them.", "values": {"is_altermagnet": true, "largest_spin_moment_within_a_sphere_μB": 1.79, "wave_type": "g", "mean_splitting_in_the_top_1_eV_of_filled_states_eV": 0.022, "mean_splitting_in_the_bottom_1_eV_of_empty_states_eV": 0.027, "largest_splitting_in_those_filled_states_eV": 0.108, "is_clearly_below_other_sorts_of_order": false, "best_other_order_less_best_altermagnet_meV_per_magnetic_atom": 0.2}, "structure": {"cell": {"a": 5.215, "c": 8.903}, "sites": [["Sc", "2c", "1/3", "2/3", 0.25], ["W", "2d", "2/3", "1/3", 0.25], ["Mo", "2b", 0, 0, 0], ["O", "12i", 0.0261, 0.3575, 0.6319]], "relaxed_in": "r²SCAN+U (U = 3 eV on W and 2.7 eV on Mo)", "starting_structure": "a calculated one from the Alexandria database"}, "ground_state": {"method": "r²SCAN+U", "program": "dft", "energy_above_hull_meV_per_atom": 51, "magnetic_order": "antiferromagnetic"}, "notes_on_the_results": {"notes": ["It is an altermagnet, of g-wave type. No translation or inversion takes one spin's atoms to the other's, but a twofold rotation does. So the two spins' bands are split, with a sign that changes across four surfaces through Γ. Of the orders that were searched, the best that isn't an altermagnet lies within 0.5 meV per Mo of it, which is too close to rank. That compares the best order of each sort on the structure and k-points of the search's rougher runs, and so leaves out what each gains by relaxing. An order that alternates from cell to cell is no altermagnet. For each of the 3 distinct ways to double the cell, the one that is most like this order was also run, with no atom moved from this order's own relaxed structure. The lowest of those, which alternates across the (100) planes, lies within 0.5 meV per Mo of it, which is too close to rank. The energy that is given for the best other order counts the lowest of the doubled cells too.", "The splittings leave out spin–orbit coupling, and are between each band and the same band of the other spin at its k-point. A mean splitting is over a mesh of 1,009 k-points that is skewed to keep off the planes where symmetry allows no splitting. The largest splitting found in the top 1 eV of the filled states is 0.11 eV, between −0.39 and −0.28 eV from the valence top, at a point near k = (0.38, −0.13, 0.07). Bands are paired in order of energy, which understates a splitting where they cross. Here k is in the reciprocal axes of the conventional cell."]}, "run_times": {"this_property": ["r²SCAN+U single point with band energies (18 atoms, 245 k-points, bands at 504 k-points, spin-polarised): 40 s on 16 vCPUs (AMD EPYC).", "r²SCAN+U single point, 4 runs (spin-polarised): from 10 s (18 atoms, 144 k-points) to 38 s (36 atoms, 72 k-points) on 16 vCPUs (AMD EPYC), summing to 99 s.", "Together these used 37 vCPU-minutes."]}}